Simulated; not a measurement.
{"formula": "RbTmTe4", "space_group": "P4/nbm", "property": "effective masses", "method": {"name": "r²SCAN+rVV10 without spin–orbit coupling or phonons, as the bare bands' conductivity masses, averaged over each edge's carriers at 300 K", "program": "Our DFT code and BoltzTraP2 26.3.1"}, "notes": ["A carrier's mass is the harmonic mean over directions.", "The distance to the next band is the least at one k-point, among the states within 0.1 eV of the edge.", "Spin–orbit coupling on its heavy atoms can change the masses markedly.", "Real 4f levels, which are left out, can lie within the gap, and then take the place of a band edge.", "Coordinates of k are in the reciprocal axes of the conventional cell.", "The remaining notes are on the crystal's structure and ground state.", "Tm is calculated as trivalent, with its 4f electrons held in the core, so their moment and levels are left out. Its PAW file is pslibrary's, regenerated with an added f projector that was set by agreement with VASP.", "Tm's empty 4f level may really lie below the conduction band, and narrow the gap.", "Without spin–orbit coupling, a narrow gap in r²SCAN+rVV10 of a compound of Sb, Te, Hg or Tl can be too wide as well as too narrow.", "The ground state's values with spin–orbit coupling are our DFT code's without it, plus the changes that VASP finds in r²SCAN, since our DFT code can't add it with our PAW files that hold 4f electrons in the core."], "caution": "Some of these results are doubtful; see the notes after them.", "values": {"electron_mass_mₑ": 0.63, "electron_masses_by_direction_mₑ": {"in the ab plane": 0.44, "along c": 5.6}, "electron_density_of_states_mass_mₑ": 2.8, "effective_density_of_conduction_states_at_300_K_per_cm3": 1.2e+20, "conduction_bottom_at": "near k = (0.29, 0.29, 0)", "distance_to_the_next_conduction_band_eV": 0.0, "hole_mass_mₑ": 0.38, "hole_masses_by_direction_mₑ": {"in the ab plane": 0.25, "along c": 44}, "hole_density_of_states_mass_mₑ": 0.88, "effective_density_of_valence_states_at_300_K_per_cm3": 2.1e+19, "valence_top_at": "Γ", "distance_to_the_next_valence_band_eV": 0.77}, "structure": {"origin_choice": 2, "cell": {"a": 6.792, "c": 8.938}, "sites": [["Rb", "2a", 0.25, 0.25, 0], ["Tm", "2b", 0.25, 0.25, 0.5], ["Te", "8m", 0.104, 0.896, 0.2994]], "relaxed_in": "r²SCAN+rVV10", "starting_structure": "a calculated one from the Alexandria database"}, "ground_state": {"method": "r²SCAN+rVV10", "program": "our DFT code", "energy_above_hull_meV_per_atom": 1, "magnetic_order_without_4f_moments": "none"}, "notes_on_the_results": {"notes": ["The gap of these bands, 0.28 eV, is well under HSE06's with spin–orbit coupling, 0.56, so a light band's mass is probably too light."], "on_the_method": {"known_error": "These bands' gap is far from HSE06's, which our tests don't cover, and a light band's mass can then be off by a factor of two or more."}}, "run_times": {"this_property": ["Our DFT code, r²SCAN+rVV10 single point with band energies, 6 runs (12 atoms, 64 k-points): from 13 s (bands at 246 k-points) to 26 s (bands at 145 k-points) on 16 vCPUs, summing to 1.8 min.", "Our DFT code, r²SCAN+rVV10 single point with band energies (12 atoms, 64 k-points, bands at 1 k-point): 7 s on 4 vCPUs (AMD EPYC).", "BoltzTraP2, band interpolation and Boltzmann transport (12 atoms, 5 bands, 621 irreducible k-points): 14 s on 4 vCPUs (Intel Xeon).", "Together these used 31 vCPU-minutes."]}}